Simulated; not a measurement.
{"formula": "Rb4KTl3Br8", "space_group": "R-3m", "property": "band gap", "method": {"name": "HSE06, without phonons or spin–orbit coupling, but for the values that name the coupling", "program": "dft", "known_error": "In our tests on ten halides of Tl or Pb, HSE06 without spin–orbit coupling missed the measured gap by 0.3 eV on average, either way."}, "notes": ["Whether the gap is direct is left open, since the calculated cell is nearly 4 copies of a smaller one, whose bands it folds together.", "The change that spin–orbit coupling makes to the gap is from HSE06 made self-consistent with it.", "In our tests on five halides of Tl or Pb, HSE06's gap with the coupling was 0.4 to 1.0 eV narrower than the measured one."], "values": {"band_gap_eV": 4.37, "gap_type": null, "least_direct_gap_eV": null, "band_gap_with_spin_orbit_eV": 4.15}, "structure": {"cell": {"a": 9.511, "c": 23.224}, "sites": [["Rb", "3a", 0, 0, 0], ["Rb", "9e", 0.5, 0, 0], ["K", "3b", 0, 0, 0.5], ["Tl", "9d", 0.5, 0, 0.5], ["Br", "6c", 0, 0, 0.2478], ["Br", "18h", 0.1653, 0.8347, 0.5802]], "relaxed_in": "r²SCAN+rVV10", "starting_structure": "a calculated one from the Alexandria database"}, "ground_state": {"method": "r²SCAN+rVV10", "program": "dft", "energy_above_hull_meV_per_atom": 18, "band_gap_eV": 3.84, "band_gap_with_spin_orbit_eV": 3.61, "magnetic_order": "none"}, "run_times": {"this_property": ["HSE06 single point (16 atoms, 2×2×2 k-mesh): 11 s on 16 vCPUs (AMD EPYC).", "HSE06 single point with band energies (16 atoms, 9 k-points, bands at 2 k-points): 18 s on 16 vCPUs (AMD EPYC).", "HSE06+SOC single point with band energies (16 atoms, 9 k-points, bands at 2 k-points): 2.9 min on 32 vCPUs (Intel Xeon).", "Together these used 99 vCPU-minutes."]}}